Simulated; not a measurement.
{"material": "amorphous Al₅₈Y₄₂ oxide", "family": "amorphous high-κ oxides", "design": {"base": "Al", "second": "Y", "second_percent": 42, "third": null, "third_percent": 0, "fourth": null, "fourth_percent": 0, "nitrogen": 0}, "nominal_atomic_percent": {"Al": 23.2, "O": 60.0, "Y": 16.8}, "method": "One cell of this glass, which learned potentials quenched from the melt and DFT then relaxed. One cell's values scatter about the glass's. Springs kept the hot anions from pairing. So fast a quench leaves more disorder than a real glass has, and the composition may really crystallise or unmix. VASP then calculated the cells in r²SCAN+rVV10 at one k-point, without spin. A cell counts as relaxed if no force is over 0.15 eV/Å. A learned potential proposes how the ions follow a strain or a field, and directions in which it slides are pinned. That can leave one cell's modulus a fifth too high. The moduli are Voigt's averages, an upper bound. Neighbours are counted within 1.32 times the cation's usual distance to its three nearest anions, and their means are over the cations. The mean bond length averages each kind of bond's median. The formation energy is from the elements' crystals and molecules, whose runs had their own cutoff and k-meshes, with no correction. The electrons' responses are plain r²SCAN's. The spectrum is of independent electrons on a finer mesh, with the empty bands raised by HSE06's shift. Tauc's line is fitted where α is 30,000 to 200,000 per cm, and no gap is given where it ends well below the cells' lowest transitions. The index is at 633 nm, from ε∞ in a finite field, with that spectrum's dispersion.", "check_against_measurements": {"summary": "Against measurements on dense films and bulk glasses of oxides and oxynitrides, this method's mean error, and its root-mean-square error in a change, were: density 1% low and 5% (45 cases); Young's modulus 18% low and 21% (29 cases); index 1% high and 3% (34 cases); dielectric constant κ 3% low and 37% (76 cases); Tauc gap 13% low and 23% (31 cases, and 1 with no value). Over amorphous materials of all sorts, they were 1% high and 2% for 50 bond lengths, and 1% high and 13% for 53 coordination numbers. No formation energy or thermal conductivity was compared.", "properties": {"density": {"bar": "met", "least_change_taken_as_resolved": "12%"}, "Young's modulus": {"bar": "missed, with an error in a change of 21% (23% among films), against a bar of 11% and 64% for predicting no change", "least_change_taken_as_resolved": "26%"}, "refractive index": {"bar": "missed, with an error in a change of 4.1% among films, against a bar of 3.5% and 19% for predicting no change", "least_change_taken_as_resolved": "7%"}, "dielectric constant κ": {"bar": "missed, with an error in a change of 37% (45% among films), against a bar of 15% and 90% for predicting no change", "least_change_taken_as_resolved": "57%"}, "Tauc gap": {"bar": "missed, with an error in a change of 23%, against a bar of 9% and 39% for predicting no change", "least_change_taken_as_resolved": "26%"}, "mean bond length": {"bar": "missed, with an error in a change of 2.7% among films, against a bar of 2% and 22% for predicting no change", "least_change_taken_as_resolved": "4%"}, "mean coordination number": {"bar": "missed, with an error in a change of 13% (15% among films), against a bar of 10% and 69% for predicting no change", "least_change_taken_as_resolved": "17%"}}}, "atoms_in_the_cell": {"Al": 23, "O": 60, "Y": 17}, "density_g_per_cm3": 4.157, "youngs_modulus_gpa": 128.187, "mean_coordination": 5.3, "mean_bond_length_angstrom": 2.083, "formation_energy_ev_per_atom": -3.497, "bulk_modulus_gpa": 99.612, "shear_modulus_gpa": 49.858, "failures": [], "structure_from_the_learned_potential": {"cubic_cell_side_angstrom": 10.728, "positions_angstrom": {"Al": [[3.893, 5.05, 1.105], [9.118, 1.534, 2.449], [3.845, 7.939, 10.467], [1.56, 1.701, 4.329], [7.308, 2.381, 8.717], [8.309, 8.174, 5.446], [6.629, 10.473, 3.432], [2.243, 5.961, 3.565], [9.738, 3.59, 4.617], [6.407, 6.468, 0.303], [10.193, 6.536, 3.767], [3.121, 5.7, 6.402], [3.371, 2.38, 6.575], [4.909, 10.465, 5.302], [5.088, 4.38, 8.2], [9.173, 10.632, 4.361], [2.1, 7.976, 8.58], [7.442, 10.308, 7.515], [8.926, 4.798, 9.611], [3.33, 0.095, 0.414], [4.065, 10.142, 7.949], [1.858, 0.88, 8.853], [5.028, 2.602, 0.05]], "O": [[7.945, 1.092, 3.756], [7.112, 7.965, 10.507], [8.582, 3.183, 5.883], [6.678, 10.477, 5.783], [2.107, 7.684, 10.361], [10.054, 7.76, 5.333], [7.235, 10.207, 1.775], [2.286, 6.281, 7.861], [8.343, 10.139, 9.317], [3.564, 0.515, 9.417], [5.915, 5.871, 8.0], [1.665, 10.676, 4.718], [1.873, 2.217, 2.667], [4.238, 1.434, 1.119], [8.854, 5.905, 8.151], [4.302, 3.697, 9.602], [0.724, 5.495, 2.822], [9.916, 8.423, 0.24], [2.01, 2.05, 7.57], [5.252, 3.847, 1.336], [4.379, 9.379, 0.558], [8.846, 6.231, 2.668], [7.959, 8.617, 7.132], [3.66, 5.124, 2.898], [2.269, 4.764, 0.511], [9.69, 5.293, 5.02], [7.54, 5.151, 0.007], [0.331, 4.13, 7.718], [7.02, 6.999, 5.304], [5.331, 1.059, 4.002], [6.388, 6.643, 2.088], [7.844, 1.267, 7.517], [0.219, 2.464, 5.107], [8.165, 9.212, 4.005], [5.86, 9.932, 8.312], [0.149, 0.39, 8.5], [6.33, 3.341, 7.546], [6.402, 1.796, 10.084], [5.304, 9.339, 3.849], [10.208, 0.194, 2.973], [1.813, 5.764, 5.259], [8.794, 3.184, 9.003], [10.4, 5.024, 10.563], [1.691, 10.376, 0.85], [9.634, 0.039, 5.989], [4.614, 6.404, 0.178], [4.497, 1.042, 6.666], [9.58, 1.73, 0.813], [3.692, 4.116, 7.079], [1.38, 2.144, 10.148], [2.746, 7.614, 3.119], [3.983, 8.231, 8.736], [9.321, 3.264, 2.913], [2.222, 9.804, 8.012], [6.448, 3.987, 4.35], [10.668, 7.994, 2.74], [4.427, 6.53, 5.691], [4.141, 9.28, 6.326], [0.315, 7.992, 8.059], [3.011, 2.548, 4.916]], "Y": [[5.598, 7.821, 7.125], [0.612, 9.664, 6.536], [10.083, 2.184, 7.301], [1.988, 4.009, 9.048], [7.448, 5.083, 6.307], [4.98, 7.241, 3.717], [4.137, 2.689, 3.062], [1.462, 9.504, 2.859], [6.411, 10.226, 10.493], [0.604, 3.259, 1.219], [8.401, 8.226, 1.902], [0.607, 6.697, 0.878], [10.285, 10.703, 10.538], [6.726, 2.015, 5.613], [7.392, 4.651, 2.462], [0.116, 6.045, 6.862], [8.904, 7.993, 9.069]]}}, "structure_relaxed_by_dft": {"cubic_cell_side_angstrom": 10.729, "positions_angstrom": {"Al": [[3.887, 5.055, 1.092], [9.115, 1.537, 2.461], [3.847, 7.953, 10.479], [1.585, 1.736, 4.314], [7.282, 2.381, 8.692], [8.32, 8.129, 5.461], [6.627, 10.417, 3.453], [2.235, 5.946, 3.543], [9.749, 3.611, 4.612], [6.399, 6.471, 0.279], [10.196, 6.538, 3.783], [3.141, 5.696, 6.391], [3.36, 2.379, 6.577], [4.901, 10.424, 5.308], [5.062, 4.371, 8.2], [9.172, 10.604, 4.355], [2.118, 8.003, 8.58], [7.437, 10.318, 7.507], [8.942, 4.818, 9.646], [3.341, 0.116, 0.43], [4.079, 10.186, 7.944], [1.854, 0.882, 8.861], [5.002, 2.589, 0.03]], "O": [[7.943, 1.059, 3.75], [7.116, 7.968, 10.489], [8.531, 3.22, 5.826], [6.666, 10.478, 5.796], [2.108, 7.703, 10.361], [10.075, 7.772, 5.342], [7.225, 10.169, 1.786], [2.309, 6.31, 7.84], [8.344, 10.171, 9.322], [3.57, 0.547, 9.433], [5.922, 5.865, 8.098], [1.673, 10.704, 4.71], [1.854, 2.233, 2.654], [4.263, 1.439, 1.142], [8.89, 5.948, 8.205], [4.26, 3.658, 9.57], [0.71, 5.487, 2.816], [9.922, 8.439, 0.251], [1.989, 2.05, 7.564], [5.244, 3.872, 1.265], [4.383, 9.394, 0.564], [8.815, 6.224, 2.737], [7.965, 8.629, 7.13], [3.671, 5.148, 2.881], [2.263, 4.777, 0.502], [9.754, 5.3, 5.061], [7.563, 5.167, 0.026], [0.307, 4.151, 7.708], [7.086, 6.889, 5.391], [5.303, 0.96, 3.998], [6.388, 6.639, 2.07], [7.852, 1.278, 7.501], [0.219, 2.472, 5.105], [8.155, 9.18, 4.031], [5.864, 9.945, 8.322], [0.142, 0.394, 8.494], [6.303, 3.343, 7.519], [6.399, 1.805, 10.072], [5.341, 9.248, 3.9], [10.191, 0.173, 2.948], [1.841, 5.767, 5.243], [8.74, 3.259, 8.928], [10.419, 5.032, 10.569], [1.694, 10.388, 0.84], [9.644, 0.059, 5.98], [4.608, 6.415, 0.178], [4.462, 1.017, 6.687], [9.542, 1.755, 0.812], [3.68, 4.118, 7.074], [1.347, 2.147, 10.141], [2.719, 7.606, 3.087], [3.991, 8.246, 8.75], [9.318, 3.269, 2.919], [2.234, 9.837, 8.032], [6.223, 3.708, 4.06], [10.657, 7.992, 2.742], [4.469, 6.509, 5.703], [4.127, 9.259, 6.346], [0.338, 8.021, 8.062], [3.037, 2.567, 4.911]], "Y": [[5.598, 7.813, 7.138], [0.632, 9.704, 6.533], [10.08, 2.183, 7.281], [1.958, 4.009, 9.056], [7.586, 5.107, 6.567], [4.958, 7.184, 3.695], [4.288, 2.739, 3.112], [1.456, 9.519, 2.854], [6.418, 10.234, 10.5], [0.607, 3.275, 1.241], [8.391, 8.203, 1.909], [0.625, 6.72, 0.885], [10.281, 0.002, 10.554], [6.701, 2.014, 5.559], [7.381, 4.624, 2.41], [0.176, 6.08, 6.856], [8.93, 8.046, 9.077]]}}, "run_times": ["melt and quench on the learned potential PET-MAD-S 1.6 (with VASP's single points, to correct its pressure), 6 runs (100 atoms): 6,249 to 8,430 s each on 4 vCPUs (AMD EPYC).", "r²SCAN+rVV10 relaxation in VASP, 6 runs (100 atoms): 242 to 537 s each on 16 vCPUs (AMD EPYC, Intel Xeon).", "r²SCAN response to a field in VASP, 4 runs (100 atoms): 1,150 to 1,822 s each on 16 vCPUs (AMD EPYC, Intel Xeon).", "r²SCAN+rVV10 force constants in VASP, 4 runs (100 atoms): 455 to 550 s each on 16 vCPUs (AMD EPYC, Intel Xeon).", "r²SCAN+rVV10 elastic constants in VASP, 6 runs (100 atoms): 801 to 1,036 s each on 16 vCPUs (AMD EPYC, Intel Xeon).", "HSE06 levels in VASP, 4 runs (100 atoms): 173 to 288 s each on 16 vCPUs (AMD EPYC, Intel Xeon).", "r²SCAN optical spectrum in VASP, 4 runs (100 atoms): 655 to 1,086 s each on 16 vCPUs (AMD EPYC)."]}